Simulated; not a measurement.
{"formula": "CuAu6", "space_group": "R-3m", "property": "plasma frequency and Fermi velocity", "method": {"name": "r²SCAN", "program": "The DFT code and BoltzTraP2 26.3.1", "known_error": "In our tests on 28 metals, its plasma frequencies missed the measured ones by 13% in the median and were mostly too high, most of all in the magnets Fe and FeSn, at 1.7 and 2.6 times the measured."}, "notes": ["BoltzTraP2 interpolated the bands from 3806 irreducible k-points. The sums over the Fermi surface are at 300 K, without spin–orbit coupling. The plasma frequency is Drude's, unscreened. All electrons are taken to have one mean free path λ, which isn't calculated. Correlations that make electrons heavier are left out."], "structure": {"cell": {"a": 4.564, "c": 19.63}, "sites": [["Cu", "3a", 0, 0, 0], ["Au", "6c", 0, 0, 0.1391], ["Au", "6c", 0, 0, 0.2882], ["Au", "6c", 0, 0, 0.4279]], "relaxed_in": "r²SCAN", "starting_structure": "a calculated one from the Alexandria database"}, "values": {"plasma_frequency_eV": 8.55, "rms_fermi_velocity_1e5_m_per_s": 13.1, "resistivity_times_mean_free_path_1e-16_ohm_m2": 8.95, "lowest_plasma_frequency_eV": 8.4, "highest_plasma_frequency_eV": 8.62, "resistivity_times_mean_free_path_along_best_axis_1e-16_ohm_m2": 8.84, "resistivity_times_mean_free_path_along_worst_axis_1e-16_ohm_m2": 9.16}, "ground_state": {"method": "r²SCAN", "program": "dft", "energy_above_hull_meV_per_atom": 44, "magnetic_order": "none"}, "notes_on_the_results": {"notes": ["The plasma frequency is 8.62 eV in the ab plane and 8.40 along c, with a root mean square of 8.55. On their own k-mesh, these sums have 0.28 states per eV and atom at the Fermi level.", "The resistivity times λ is 8.84 × 10⁻¹⁶ Ω m² in the ab plane and 9.16 along c, with a harmonic mean of 8.95."]}, "run_times": {"this_property": ["r²SCAN single point with band energies, 2 runs (7 atoms, 392 k-points): 14 s (bands at 80 k-points) and 22 s (bands at 213 k-points) on 4 vCPUs (AMD EPYC).", "r²SCAN single point with band energies, 11 runs (7 atoms, 392 k-points): from 11 s (bands at 320 k-points) to 14 s (bands at 951 k-points) on 16 vCPUs (AMD EPYC), summing to 2.3 min.", "BoltzTraP2, band interpolation and Boltzmann transport, 4 runs (7 atoms, 5 bands): from 9 s (80 irreducible k-points) to 20 s (1,513 irreducible k-points) on 4 vCPUs (AMD EPYC), summing to 51 s.", "BoltzTraP2, band interpolation and Boltzmann transport (7 atoms, 5 bands, 3,806 irreducible k-points): 61 s on 32 vCPUs (AMD EPYC).", "Together these used 75 vCPU-minutes."]}}